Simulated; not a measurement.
{"formula": "Mg2OsH6", "space_group": "Fm-3m", "property": "orbital make-up of the electronic states", "method": {"name": "r²SCAN, with Löwdin's projections of the states", "program": "our DFT code", "known_error": "In our tests on 61 crystals, our DFT code and VASP agreed within 0.05 eV on a centre and 1 point on a share nine times in ten, but another choice of orbitals often changes a share by 10 to 60% of itself, and typically moves a centre by 0.1 eV, or by 0.3 for an early metal's d and 0.7 for a metal's p."}, "notes": ["Our DFT code projects the states on free atoms' orbitals, made orthogonal by Löwdin's method, and our own script averages over energy, so counts and shares are approximate.", "A shell's centre is the mean energy of the middle 80% of its filled states, over all its element's atoms, and its marks are the means around their 10% and 90% points. Its count includes its share of the bonds, so a formally empty shell has one too.", "Energies are from the valence-band top, and states are counted down to −12 eV. A shell may have gaps between its marks, so its centre is a mean and needn't be a level. Weight in a distant band can pull a mark far out, and the centre too.", "The shares of the highest filled and the lowest empty state are means over any states that are degenerate with them. Those within 0.3 eV can differ, since a flatter band nearby can outweigh that state.", "The rest of the states lies in shells that aren't named, such as most elements' outer s, or in no orbital, as between the atoms. Most metals' empty p shells aren't projected on, so their neighbours' counts and shares take in part of that weight.", "These states are calculated without spin–orbit coupling, which would split Os 5d.", "The remaining notes are on the crystal's structure and ground state.", "The gap in r²SCAN is typically 20 to 30% too narrow, by our tests.", "With spin–orbit coupling a gap in r²SCAN is usually too narrow, so it needn't be nearer the real one than the gap without."], "structure": {"cell": {"a": 6.644}, "sites": [["Mg", "8c", 0.25, 0.25, 0.25], ["Os", "4a", 0, 0, 0], ["H", "24e", 0.2534, 0, 0]], "relaxed_in": "r²SCAN", "starting_structure": "a calculated one from the Materials Project"}, "values": {"filled_shells": {"Os 5d": {"electrons_per_atom": 7.6, "centre_eV": -1.46, "lower_mark_eV": -4.7, "upper_mark_eV": -0.1}, "H 1s": {"electrons_per_atom": 1.3, "centre_eV": -3.57, "lower_mark_eV": -6.8, "upper_mark_eV": -1.1}}, "shares_within_0.3_eV_of_the_valence_band_top_percent": {"Os 5d": 90, "H 1s": 7, "the rest": 3}, "shares_within_0.3_eV_of_the_conduction_band_bottom_percent": {"Os 5d": 42, "H 1s": 37, "the rest": 21}, "shares_of_the_highest_filled_state_percent": {"Os 5d": 98, "the rest": 2}, "shares_of_the_lowest_empty_state_percent": {"Os 5d": 47, "H 1s": 37, "the rest": 15}}, "ground_state": {"method": "r²SCAN", "program": "our DFT code", "energy_above_hull_meV_per_atom": 0, "magnetic_order": "none"}, "run_times": {"this_property": ["Our DFT code, r²SCAN single point with density of states (9 atoms, 7×7×7 k-mesh, 15×15×15 k-mesh for the density of states): 7 s on 4 vCPUs (AMD EPYC)."]}}